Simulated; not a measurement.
{"material": "CuGa₂ on InP(001)", "family": "metallic compounds on III–V and II–VI semiconductors", "design": {"semiconductor": "InP", "face": "(001)", "contact": "CuGa2"}, "name": "CuGa₂ on InP(001)", "semiconductor": "InP", "semiconductor_face": "(001)", "contact": "CuGa2", "contact_structure": "relaxed from COD 1524302", "contact_space_group": "P4/mmm", "spin": "none, so any magnetic order is left out", "terminating_element": null, "segregated_element": null, "method": "Periodic cells of alternating semiconductor and contact, each with two interfaces and its own orientation of the contact, which takes the strain. The learned potential PET-MAD chose each cell's endings and arrangement. Our DFT code then relaxed all but the semiconductor's middle in r²SCAN (PAW, 480 eV). A barrier joins r²SCAN's Fermi level to the bulk's HSE06 band edges through the electrostatic potential in that middle, with spin–orbit coupling in the valence edge. It and the interface energy are means of the cell's two interfaces. The interface energy is against the bulk semiconductor and the strained contact, whose strain energy is the learned potential's, at the chemical potentials given, and against the pure element for any added atoms. A relaxation has settled once its forces are under 0.12 eV/Å and the next step promises under 0.03 eV, or once they are under 0.35 eV/Å and two steps have gained under 0.03 eV.", "check_against_measurements": {"summary": "This method failed its comparison with measurements on such contacts. Against 47 published barriers of cleanly laid contacts on III–V crystals, nearly all pure metals and two on an antimony-covered face, it was 0.30 eV off (root mean square), and 0.19 eV too low on average. The difference between two contacts on one crystal was 0.22 eV off, which is worse than the 0.17 eV of predicting none, though the difference between two semiconductors under one metal did beat that. These compounds, the ordered alloys and interface energies are unchecked. So these values are this method's, and aren't known to be a real contact's.", "properties": {}}, "notes": ["every interface is clean and at 0 K; the search lets the outer 3 to 4 Å of each crystal mix, which for a reactive metal can take up most or all of the contact, as that may be only 11 Å thick", "the search is short and can miss the lowest arrangement, and the barriers have no image lowering or band bending", "the k-mesh is shifted to leave out the zone's centre, so states at a band's very edge aren't sampled; a negative barrier means that the Fermi level lies in the band, and its size is rough", "VASP supplied the band edges' small steps from the k-mesh to the true extrema, and the spin–orbit shift"], "caution": "Some of these results are doubtful; see the notes after them.", "electron_barrier_eV": 0.4, "hole_barrier_eV": 0.94, "hse06_band_gap_eV": 1.34, "interface_energy_J_per_m2": 0.62, "values_are": "means over the cells", "cells_without_a_result": 0, "barrier_standard_error_eV": 0.1, "barrier_standard_error_is": "from the 0.14 eV by which such a contact's cells usually scatter", "chemical_potentials_against_the_elements_eV": {"In": -0.38, "P": -0.38, "Cu": -0.12, "Ga": -0.06}, "cells": [{"contact_face": "(001)", "contact_strains_percent": [4.8, 4.8], "area_angstrom2": 69.7, "formula": "Cu16Ga44In32P36", "electron_barrier_eV": 0.39, "hole_barrier_eV": 0.95, "interface_energy_J_per_m2": 0.48, "k_mesh": [4, 4, 1], "largest_force_eV_per_angstrom": 0.056, "relaxation_settled": true, "thickest_mixed_layer_angstrom": 0.0, "contact_atoms": 60, "contact_atoms_over_3.6_angstrom_from_the_semiconductors": 48, "structure_from_the_learned_potential": {"lattice_angstrom": [[8.349, 0.0, 0.0], [0.0, 8.349, 0.0], [-2.085, 2.086, 39.637]], "species": ["Ga", "Ga", "Ga", "Ga", "Ga", "Ga", "Ga", "Ga", "Ga", "Ga", "Ga", "Ga", "Ga", "Ga", "P", "P", "P", "P", "In", "In", "In", "In", "P", "P", "P", "P", "In", "In", "In", "In", "P", "P", "P", "P", "In", "In", "In", "In", "P", "P", "P", "P", "In", "In", "In", "In", "P", "P", "P", "P", "In", "In", "In", "In", "P", "P", "P", "P", "In", "In", "In", "In", "P", "P", "P", "P", "In", "In", "In", "In", "P", "P", "P", "P", "In", "In", "In", "In", "P", "P", "P", "P", "Ga", "Ga", "Ga", "Ga", "Ga", "Ga", "Ga", "Ga", "Ga", "Ga", "Ga", "Ga", "Ga", "Ga", "Cu", "Cu", "Cu", "Cu", "Cu", "Cu", "Cu", "Cu", "Ga", "Ga", "Ga", "Ga", "Ga", "Ga", "Ga", "Ga", "Ga", "Ga", "Ga", "Ga", "Ga", "Ga", "Ga", "Ga", "Cu", "Cu", "Cu", "Cu", "Cu", "Cu", "Cu", "Cu"], "cartesian_positions_angstrom": [[0.01, 4.161, -15.633], [4.177, 4.164, -15.632], [6.38, 2.056, -15.476], [6.128, 6.272, -15.482], [2.201, 2.055, -15.454], [1.956, 6.268, -15.456], [0.004, 8.318, -15.405], [4.155, 8.354, -15.407], [3.03, 3.369, -13.407], [7.238, 3.424, -13.414], [1.148, 4.966, -13.395], [5.292, 4.909, -13.403], [4.978, 0.009, -13.043], [7.552, 8.321, -13.035], [4.099, 1.924, -11.871], [0.078, 6.407, -11.86], [8.191, 1.939, -11.849], [4.335, 6.398, -11.847], [2.013, 2.024, -10.391], [2.161, 6.319, -10.385], [6.174, 2.112, -10.305], [6.346, 6.232, -10.296], [2.088, 4.169, -8.955], [2.088, 8.348, -8.836], [6.262, 8.35, -8.84], [6.261, 4.169, -8.824], [4.143, 4.178, -7.399], [4.179, 8.349, -7.367], [0.031, 4.171, -7.4], [-0.005, 8.348, -7.368], [4.165, 6.254, -5.908], [4.174, 2.095, -5.911], [0.003, 6.25, -5.911], [0.011, 2.092, -5.91], [6.262, 2.087, -4.428], [6.262, 6.262, -4.428], [2.087, 2.087, -4.428], [2.087, 6.262, -4.428], [6.262, 4.174, -2.952], [6.262, 0.0, -2.952], [2.087, 4.174, -2.952], [2.087, 0.0, -2.952], [0.0, 8.349, -1.476], [0.0, 4.174, -1.476], [4.174, 8.349, -1.476], [4.174, 4.174, -1.476], [0.0, 2.087, 0.0], [0.0, 6.262, 0.0], [4.174, 2.087, 0.0], [4.174, 6.262, 0.0], [2.087, 6.262, 1.476], [2.087, 2.087, 1.476], [6.262, 6.262, 1.476], [6.262, 2.087, 1.476], [2.087, 0.0, 2.952], [2.087, 4.174, 2.952], [6.262, 0.0, 2.952], [6.262, 4.174, 2.952], [4.174, 4.174, 4.428], [4.174, 8.349, 4.428], [0.0, 4.174, 4.428], [0.0, 0.0, 4.428], [4.165, 6.262, 5.912], [4.169, 2.076, 5.91], [0.007, 6.271, 5.908], [0.011, 2.084, 5.911], [6.263, 2.092, 7.368], [6.262, 6.258, 7.367], [2.09, 2.057, 7.4], [2.083, 6.294, 7.399], [2.084, 4.174, 8.824], [6.262, 8.348, 8.837], [6.264, 4.175, 8.839], [2.086, 8.349, 8.957], [4.146, 4.26, 10.298], [0.026, 4.091, 10.305], [4.234, 0.073, 10.388], [8.287, 8.274, 10.39], [4.318, 2.246, 11.841], [8.201, 6.102, 11.852], [4.326, 6.336, 11.864], [8.19, 2.01, 11.867], [6.239, 5.463, 13.047], [6.275, 2.888, 13.047], [2.825, 3.193, 13.404], [1.337, 5.137, 13.409], [2.878, 7.402, 13.4], [1.282, 0.936, 13.4], [6.269, 2.065, 15.406], [6.24, 6.267, 15.416], [8.324, 0.111, 15.451], [4.189, 4.041, 15.477], [4.181, 8.219, 15.467], [8.322, 4.286, 15.48], [2.079, 2.075, 15.632], [2.077, 6.255, 15.632], [8.3, 6.459, 17.058], [6.251, 4.16, 17.031], [8.307, 2.272, 17.065], [6.26, 8.352, 16.981], [4.192, 6.054, 17.061], [2.078, 4.159, 17.123], [4.206, 1.884, 17.058], [2.071, 8.345, 17.109], [2.068, 6.256, 18.572], [8.318, 4.314, 18.589], [2.075, 2.079, 18.602], [8.322, 8.494, 18.581], [6.245, 6.261, 18.535], [4.17, 4.016, 18.585], [6.251, 2.081, 18.563], [4.182, 8.201, 18.572], [2.095, 6.251, 21.068], [8.495, 4.138, 21.064], [2.086, 2.075, 21.102], [8.198, 8.345, 21.06], [6.276, 6.239, 21.036], [4.332, 4.152, 21.058], [6.266, 2.065, 21.073], [4.029, 8.353, 21.049], [8.354, 6.249, 22.531], [6.46, 4.114, 22.58], [8.339, 2.068, 22.655], [6.063, 8.364, 22.571], [4.19, 6.252, 22.514], [2.282, 4.132, 22.574], [4.18, 2.079, 22.606], [1.88, 8.375, 22.58]]}, "structure_relaxed_in_r2scan": {"lattice_angstrom": [[8.349, 0.0, 0.0], [0.0, 8.349, 0.0], [-2.098, 2.075, 39.734]], "species": ["Ga", "Ga", "Ga", "Ga", "Ga", "Ga", "Ga", "Ga", "Ga", "Ga", "Ga", "Ga", "Ga", "Ga", "P", "P", "P", "P", "In", "In", "In", "In", "P", "P", "P", "P", "In", "In", "In", "In", "P", "P", "P", "P", "In", "In", "In", "In", "P", "P", "P", "P", "In", "In", "In", "In", "P", "P", "P", "P", "In", "In", "In", "In", "P", "P", "P", "P", "In", "In", "In", "In", "P", "P", "P", "P", "In", "In", "In", "In", "P", "P", "P", "P", "In", "In", "In", "In", "P", "P", "P", "P", "Ga", "Ga", "Ga", "Ga", "Ga", "Ga", "Ga", "Ga", "Ga", "Ga", "Ga", "Ga", "Ga", "Ga", "Cu", "Cu", "Cu", "Cu", "Cu", "Cu", "Cu", "Cu", "Ga", "Ga", "Ga", "Ga", "Ga", "Ga", "Ga", "Ga", "Ga", "Ga", "Ga", "Ga", "Ga", "Ga", "Ga", "Ga", "Cu", "Cu", "Cu", "Cu", "Cu", "Cu", "Cu", "Cu"], "cartesian_positions_angstrom": [[0.01, 4.161, -15.662], [4.176, 4.168, -15.661], [6.366, 2.073, -15.516], [6.15, 6.283, -15.534], [2.203, 2.041, -15.475], [1.981, 6.263, -15.473], [0.0, 8.327, -15.42], [4.165, 8.364, -15.414], [3.016, 3.326, -13.426], [7.253, 3.421, -13.432], [1.139, 4.989, -13.412], [5.264, 4.914, -13.437], [4.948, 0.005, -13.047], [7.557, 8.334, -13.044], [4.094, 1.928, -11.849], [0.084, 6.422, -11.853], [8.193, 1.947, -11.844], [4.334, 6.386, -11.843], [2.005, 2.023, -10.381], [2.173, 6.323, -10.382], [6.168, 2.119, -10.3], [6.359, 6.226, -10.3], [2.088, 4.173, -8.948], [2.088, 8.346, -8.829], [6.262, 8.347, -8.85], [6.264, 4.172, -8.812], [4.137, 4.176, -7.397], [4.184, 8.349, -7.368], [0.039, 4.17, -7.396], [-0.009, 8.347, -7.369], [4.166, 6.255, -5.905], [4.173, 2.095, -5.905], [0.001, 6.252, -5.906], [0.008, 2.091, -5.904], [6.262, 2.087, -4.428], [6.262, 6.262, -4.428], [2.087, 2.087, -4.428], [2.087, 6.262, -4.428], [6.262, 4.174, -2.952], [6.262, 0.0, -2.952], [2.087, 4.174, -2.952], [2.087, 0.0, -2.952], [0.0, 8.349, -1.476], [0.0, 4.174, -1.476], [4.174, 8.349, -1.476], [4.174, 4.174, -1.476], [0.0, 2.087, 0.0], [0.0, 6.262, 0.0], [4.174, 2.087, 0.0], [4.174, 6.262, 0.0], [2.087, 6.262, 1.476], [2.087, 2.087, 1.476], [6.262, 6.262, 1.476], [6.262, 2.087, 1.476], [2.087, 0.0, 2.952], [2.087, 4.174, 2.952], [6.262, 0.0, 2.952], [6.262, 4.174, 2.952], [4.174, 4.174, 4.428], [4.174, 8.349, 4.428], [0.0, 4.174, 4.428], [0.0, 0.0, 4.428], [4.164, 6.263, 5.902], [4.168, 2.079, 5.901], [0.006, 6.27, 5.901], [0.008, 2.086, 5.902], [6.262, 2.096, 7.363], [6.26, 6.252, 7.362], [2.088, 2.048, 7.391], [2.084, 6.299, 7.392], [2.084, 4.172, 8.802], [6.261, 8.348, 8.819], [6.261, 4.174, 8.84], [2.086, 8.348, 8.94], [4.139, 4.266, 10.285], [0.032, 4.078, 10.289], [4.236, 0.08, 10.369], [8.284, 8.263, 10.37], [4.31, 2.24, 11.826], [8.214, 6.104, 11.828], [4.327, 6.339, 11.832], [8.182, 2.005, 11.836], [6.247, 5.486, 13.027], [6.269, 2.878, 13.024], [2.831, 3.18, 13.404], [1.34, 5.168, 13.413], [2.923, 7.414, 13.4], [1.264, 0.944, 13.388], [6.273, 2.077, 15.391], [6.237, 6.267, 15.388], [8.336, 0.098, 15.438], [4.18, 4.064, 15.482], [4.209, 8.228, 15.447], [8.319, 4.278, 15.5], [2.09, 2.078, 15.63], [2.083, 6.26, 15.63], [8.288, 6.468, 17.059], [6.232, 4.16, 17.05], [8.312, 2.266, 17.087], [6.277, 8.362, 16.982], [4.196, 6.066, 17.078], [2.076, 4.155, 17.142], [4.22, 1.864, 17.079], [2.097, 8.347, 17.113], [2.07, 6.261, 18.595], [8.32, 4.329, 18.612], [2.09, 2.072, 18.635], [8.337, 8.482, 18.609], [6.249, 6.264, 18.571], [4.168, 4.026, 18.616], [6.251, 2.076, 18.6], [4.195, 8.184, 18.61], [2.078, 6.255, 21.098], [8.501, 4.131, 21.081], [2.07, 2.077, 21.12], [8.202, 8.338, 21.084], [6.269, 6.234, 21.057], [4.31, 4.16, 21.079], [6.258, 2.074, 21.092], [4.006, 8.358, 21.08], [8.342, 6.228, 22.582], [6.472, 4.106, 22.614], [8.32, 2.052, 22.712], [6.067, 8.363, 22.606], [4.185, 6.255, 22.552], [2.266, 4.131, 22.615], [4.172, 2.098, 22.645], [1.865, 8.389, 22.635]]}}, {"contact_face": "(001)", "contact_strains_percent": [-1.1, -1.1], "area_angstrom2": 69.7, "formula": "Cu19Ga52In32P35", "electron_barrier_eV": 0.41, "hole_barrier_eV": 0.93, "interface_energy_J_per_m2": 0.75, "k_mesh": [4, 4, 1], "largest_force_eV_per_angstrom": 0.034, "relaxation_settled": true, "thickest_mixed_layer_angstrom": 1.3, "contact_atoms": 71, "contact_atoms_over_3.6_angstrom_from_the_semiconductors": 57, "structure_from_the_learned_potential": {"lattice_angstrom": [[8.349, 0.0, 0.0], [0.0, 8.349, 0.0], [-2.817, 3.821, 41.349]], "species": ["Ga", "Ga", "Ga", "Ga", "Ga", "Ga", "Ga", "Ga", "Ga", "Ga", "Ga", "Ga", "Ga", "Ga", "Ga", "Cu", "Ga", "Ga", "P", "P", "In", "In", "In", "In", "P", "P", "P", "P", "In", "In", "In", "In", "P", "P", "P", "P", "In", "In", "In", "In", "P", "P", "P", "P", "In", "In", "In", "In", "P", "P", "P", "P", "In", "In", "In", "In", "P", "P", "P", "P", "In", "In", "In", "In", "P", "P", "P", "P", "In", "In", "In", "In", "P", "P", "P", "P", "In", "In", "In", "In", "P", "P", "P", "P", "Ga", "Ga", "Ga", "Ga", "Ga", "P", "Ga", "Ga", "Ga", "Ga", "Ga", "Ga", "Ga", "Ga", "Ga", "Ga", "Ga", "Ga", "Cu", "Cu", "Cu", "Cu", "Cu", "Cu", "Cu", "Cu", "Cu", "Ga", "Ga", "Ga", "Ga", "Ga", "Ga", "Ga", "Ga", "Ga", "Ga", "Ga", "Ga", "Ga", "Ga", "Ga", "Ga", "Ga", "Ga", "Cu", "Cu", "Cu", "Cu", "Cu", "Cu", "Cu", "Cu", "Cu"], "cartesian_positions_angstrom": [[6.264, 2.086, -15.721], [0.697, 7.641, -15.674], [0.702, 4.86, -15.681], [3.465, 7.639, -15.673], [3.468, 4.856, -15.672], [6.259, 7.62, -15.566], [3.414, 2.08, -15.62], [6.263, 4.89, -15.569], [0.765, 2.081, -15.602], [6.266, 0.746, -13.439], [6.262, 3.422, -13.443], [3.728, 8.188, -13.28], [3.728, 4.32, -13.276], [0.458, 4.316, -13.283], [0.466, 8.191, -13.278], [2.08, 2.079, -13.258], [4.327, 2.078, -12.077], [8.188, 2.079, -12.069], [4.069, 6.256, -11.889], [0.112, 6.254, -11.893], [6.264, 6.256, -10.486], [2.082, 2.084, -10.415], [2.087, 6.258, -10.283], [6.25, 2.08, -10.196], [2.089, 0.029, -8.876], [2.089, 4.14, -8.875], [6.264, 8.27, -8.865], [6.264, 4.242, -8.866], [4.173, 4.181, -7.384], [4.172, 8.341, -7.383], [0.004, 4.181, -7.383], [0.004, 8.342, -7.383], [4.169, 6.26, -5.907], [4.18, 2.086, -5.919], [0.007, 6.26, -5.907], [-0.004, 2.086, -5.918], [6.262, 2.087, -4.428], [6.262, 6.262, -4.428], [2.087, 2.087, -4.428], [2.087, 6.262, -4.428], [6.262, 4.174, -2.952], [6.262, 0.0, -2.952], [2.087, 4.174, -2.952], [2.087, 0.0, -2.952], [0.0, 8.349, -1.476], [0.0, 4.174, -1.476], [4.174, 8.349, -1.476], [4.174, 4.174, -1.476], [0.0, 2.087, 0.0], [0.0, 6.262, 0.0], [4.174, 2.087, 0.0], [4.174, 6.262, 0.0], [2.087, 6.262, 1.476], [2.087, 2.087, 1.476], [6.262, 6.262, 1.476], [6.262, 2.087, 1.476], [2.087, 0.0, 2.952], [2.087, 4.174, 2.952], [6.262, 0.0, 2.952], [6.262, 4.174, 2.952], [4.174, 4.174, 4.428], [4.174, 8.349, 4.428], [0.0, 4.174, 4.428], [0.0, 0.0, 4.428], [4.172, 6.261, 5.908], [4.171, 2.087, 5.906], [0.002, 6.261, 5.908], [0.001, 2.087, 5.907], [6.259, 2.079, 7.376], [6.26, 6.269, 7.378], [2.086, 2.099, 7.382], [2.086, 6.264, 7.388], [2.088, 8.358, 8.856], [6.258, 4.173, 8.842], [6.259, 8.346, 8.868], [2.083, 4.179, 8.877], [0.002, 0.012, 10.338], [4.19, 4.158, 10.337], [8.323, 4.158, 10.338], [4.169, 0.006, 10.345], [0.027, 6.26, 11.802], [4.136, 6.253, 11.81], [-0.001, 2.091, 11.834], [4.171, 2.092, 11.833], [2.079, 6.177, 12.925], [6.258, 2.098, 13.073], [2.084, 2.009, 13.128], [4.764, 6.456, 14.126], [7.762, 6.476, 14.12], [6.251, -0.005, 14.289], [6.284, 4.298, 14.364], [2.082, 8.243, 14.421], [2.065, 4.143, 14.565], [3.442, 5.887, 16.357], [0.668, 5.881, 16.368], [0.628, 3.135, 16.494], [3.476, 3.132, 16.503], [0.693, 0.38, 16.515], [3.421, 0.376, 16.53], [6.227, 0.244, 16.595], [6.22, 3.14, 16.602], [6.222, 5.787, 16.725], [7.604, 1.712, 18.163], [7.701, 7.268, 18.183], [7.737, 4.524, 18.305], [4.855, 1.708, 18.181], [4.757, 7.274, 18.197], [4.716, 4.524, 18.307], [2.059, 1.798, 18.242], [2.057, 7.216, 18.202], [2.053, 4.511, 18.326], [0.649, 3.083, 19.902], [0.675, 0.337, 19.817], [0.677, 5.927, 19.937], [6.23, 3.121, 19.83], [6.233, 0.305, 19.853], [6.228, 5.909, 19.849], [3.456, 3.086, 19.918], [3.43, 0.339, 19.839], [3.429, 5.926, 19.943], [0.674, 3.096, 22.383], [0.667, 0.345, 22.325], [0.657, 5.895, 22.412], [6.222, 3.093, 22.334], [6.22, 0.35, 22.34], [6.235, 5.898, 22.349], [3.449, 3.109, 22.405], [3.453, 0.338, 22.351], [3.445, 5.895, 22.426], [7.619, 1.721, 24.035], [7.614, 7.334, 23.962], [7.605, 4.47, 23.973], [4.834, 1.722, 24.038], [4.859, 7.305, 24.005], [4.868, 4.501, 24.017], [2.061, 1.711, 24.04], [2.042, 7.324, 24.009], [2.041, 4.491, 24.034]]}, "structure_relaxed_in_r2scan": {"lattice_angstrom": [[8.349, 0.0, 0.0], [0.0, 8.349, 0.0], [-2.828, 3.846, 41.508]], "species": ["Ga", "Ga", "Ga", "Ga", "Ga", "Ga", "Ga", "Ga", "Ga", "Ga", "Ga", "Ga", "Ga", "Ga", "Ga", "Cu", "Ga", "Ga", "P", "P", "In", "In", "In", "In", "P", "P", "P", "P", "In", "In", "In", "In", "P", "P", "P", "P", "In", "In", "In", "In", "P", "P", "P", "P", "In", "In", "In", "In", "P", "P", "P", "P", "In", "In", "In", "In", "P", "P", "P", "P", "In", "In", "In", "In", "P", "P", "P", "P", "In", "In", "In", "In", "P", "P", "P", "P", "In", "In", "In", "In", "P", "P", "P", "P", "Ga", "Ga", "Ga", "Ga", "Ga", "P", "Ga", "Ga", "Ga", "Ga", "Ga", "Ga", "Ga", "Ga", "Ga", "Ga", "Ga", "Ga", "Cu", "Cu", "Cu", "Cu", "Cu", "Cu", "Cu", "Cu", "Cu", "Ga", "Ga", "Ga", "Ga", "Ga", "Ga", "Ga", "Ga", "Ga", "Ga", "Ga", "Ga", "Ga", "Ga", "Ga", "Ga", "Ga", "Ga", "Cu", "Cu", "Cu", "Cu", "Cu", "Cu", "Cu", "Cu", "Cu"], "cartesian_positions_angstrom": [[6.264, 2.073, -15.803], [0.722, 7.644, -15.694], [0.72, 4.849, -15.711], [3.476, 7.652, -15.695], [3.476, 4.851, -15.701], [6.271, 7.625, -15.64], [3.442, 2.069, -15.696], [6.274, 4.867, -15.656], [0.792, 2.074, -15.677], [6.259, 0.712, -13.518], [6.252, 3.439, -13.522], [3.645, 8.219, -13.262], [3.649, 4.281, -13.266], [0.504, 4.294, -13.279], [0.524, 8.221, -13.267], [2.066, 2.082, -13.145], [4.369, 2.068, -12.065], [8.123, 2.088, -12.061], [4.061, 6.249, -11.913], [0.124, 6.256, -11.908], [6.263, 6.256, -10.507], [2.074, 2.085, -10.424], [2.094, 6.255, -10.276], [6.241, 2.09, -10.178], [2.087, 0.029, -8.873], [2.084, 4.137, -8.869], [6.262, 8.262, -8.869], [6.259, 4.259, -8.86], [4.175, 4.184, -7.385], [4.178, 8.335, -7.389], [-0.006, 4.184, -7.384], [-0.004, 8.336, -7.389], [4.164, 6.261, -5.896], [4.181, 2.084, -5.918], [0.009, 6.261, -5.896], [-0.007, 2.084, -5.917], [6.262, 2.087, -4.428], [6.262, 6.262, -4.428], [2.087, 2.087, -4.428], [2.087, 6.262, -4.428], [6.262, 4.174, -2.952], [6.262, 0.0, -2.952], [2.087, 4.174, -2.952], [2.087, 0.0, -2.952], [0.0, 8.349, -1.476], [0.0, 4.174, -1.476], [4.174, 8.349, -1.476], [4.174, 4.174, -1.476], [0.0, 2.087, 0.0], [0.0, 6.262, 0.0], [4.174, 2.087, 0.0], [4.174, 6.262, 0.0], [2.087, 6.262, 1.476], [2.087, 2.087, 1.476], [6.262, 6.262, 1.476], [6.262, 2.087, 1.476], [2.087, 0.0, 2.952], [2.087, 4.174, 2.952], [6.262, 0.0, 2.952], [6.262, 4.174, 2.952], [4.174, 4.174, 4.428], [4.174, 8.349, 4.428], [0.0, 4.174, 4.428], [0.0, 0.0, 4.428], [4.173, 6.258, 5.894], [4.172, 2.084, 5.905], [-0.002, 6.258, 5.894], [-0.006, 2.085, 5.904], [6.257, 2.07, 7.384], [6.26, 6.255, 7.361], [2.082, 2.079, 7.376], [2.085, 6.236, 7.361], [2.081, 8.319, 8.822], [6.256, 4.174, 8.833], [6.258, 8.322, 8.856], [2.079, 4.165, 8.854], [0.01, -0.038, 10.316], [4.18, 4.139, 10.315], [8.328, 4.126, 10.318], [4.154, -0.03, 10.31], [0.023, 6.214, 11.8], [4.096, 6.226, 11.796], [0.013, 2.044, 11.766], [4.176, 2.054, 11.759], [2.061, 6.287, 12.933], [6.269, 2.013, 12.991], [2.103, 2.015, 13.024], [4.87, 6.298, 14.062], [7.641, 6.337, 14.083], [6.237, -0.075, 14.264], [6.257, 4.098, 14.332], [2.058, 8.345, 14.452], [2.068, 4.137, 14.571], [3.517, 5.919, 16.359], [0.61, 5.911, 16.369], [0.607, 3.114, 16.472], [3.518, 3.112, 16.484], [0.677, 0.393, 16.539], [3.449, 0.391, 16.542], [6.234, 0.326, 16.584], [6.228, 3.178, 16.668], [6.225, 5.832, 16.799], [7.603, 1.748, 18.261], [7.686, 7.35, 18.251], [7.758, 4.534, 18.331], [4.867, 1.748, 18.291], [4.795, 7.362, 18.265], [4.722, 4.518, 18.34], [2.075, 1.799, 18.267], [2.061, 7.268, 18.226], [2.064, 4.539, 18.288], [0.682, 3.132, 19.931], [0.69, 0.367, 19.885], [0.694, 5.949, 19.954], [6.25, 3.178, 19.903], [6.251, 0.344, 19.933], [6.238, 5.936, 19.881], [3.437, 3.137, 19.957], [3.429, 0.358, 19.916], [3.434, 5.95, 19.93], [0.656, 3.138, 22.432], [0.652, 0.35, 22.413], [0.666, 5.916, 22.471], [6.231, 3.129, 22.422], [6.23, 0.359, 22.439], [6.222, 5.924, 22.424], [3.458, 3.124, 22.451], [3.456, 0.358, 22.431], [3.448, 5.916, 22.483], [7.627, 1.75, 24.102], [7.621, 7.343, 24.063], [7.608, 4.492, 24.063], [4.845, 1.753, 24.134], [4.84, 7.343, 24.081], [4.859, 4.499, 24.088], [2.036, 1.744, 24.122], [2.044, 7.361, 24.072], [2.055, 4.477, 24.072]]}}], "notes_on_the_results": {"notes": ["in cells 1 and 2 the two interfaces together are rich in the semiconductor's anions, as the search could choose among a face's endings and add atoms; a real contact with fewer to draw on could have another barrier", "the chemical potentials given are in the middle of the range that the two crystals allow; the search could add or remove atoms at those, as if from a reservoir, and the interface energy includes what that gained; had the two crystals been their only source, with pure elements left over, the same cells would give about 0.9 J/m², or less if those elements reacted in turn"]}, "run_times": ["structure search with the learned potential PET-MAD, 3 runs (128 to 147 atoms): 447 to 562 s each on 16 vCPUs (AMD EPYC, Intel Xeon).", "r²SCAN relaxation in our DFT code, 2 runs (128 to 138 atoms): 129 to 270 s each on 16 vCPUs (AMD EPYC, Intel Xeon).", "r²SCAN single point in our DFT code (128 atoms): 803 s on 16 vCPUs (AMD EPYC).", "r²SCAN single point in our DFT code (138 atoms): 224 s on 16 vCPUs (AMD EPYC)."]}